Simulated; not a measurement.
{"step": "C2* → 2 C*", "covered_by": "F*, 12 in the cell, or 11.8 a nm²", "face": "Ru(0001)", "about": "Part of a network of reactions for the thermal atomic layer deposition of Ru on itself. The slab was cut from the crystal at rev-vdW-DF2's lattice (a = 2.711, c = 4.276 Å), and is 6.4 Å thick, with its lowest 50% of atoms held. In rev-vdW-DF2's tests of this slab with Cl, CO and an adatom, a finer k-mesh than the energies' moved an energy of adsorption by up to 0.01 eV (0.5%), a wider cell (where the site was the same) by 0.01 eV (0.6%), and more held layers by 0.07 eV (3.3%), where the percentages are of those energies' mean size.", "method": "Plane-wave PAW DFT in our DFT code. rev-vdW-DF2 made the structures and vibrations, from starts that learned potentials proposed, and r²SCAN+rVV10, optB88-vdW and RPBE are single points on those structures. optB88-vdW is close kin to rev-vdW-DF2, so their agreement shows little. RPBE has no dispersion, so it binds large fragments too weakly, to the slab and to each other. A star marks what is adsorbed. Energies are electronic, with no zero-point energy unless they say so. PET-MAD ran with D3 dispersion. The slab is Ru64, with its lowest 32 atoms held, in a cell of 1.02 nm² by 22.5 Å, with a dipole correction. Its k-mesh is 2×2 shifted for structures and 3×3 shifted for energies, which are extrapolated from a Gaussian smearing of 0.2 eV. Each energy had a search for lower electronic states. rev-vdW-DF2's also tested for a magnet, and the other methods have spin only where it found one. In a bond or a structure the slab's atoms are marked (s) and the layer's (l), and z is from the slab's highest atom under the layer alone. Atoms count as bonded within 1.22 times the sum of their covalent radii plus 0.1 Å, and hollows of different stacking aren't told apart. Wavenumbers are with the slab held still, so by the reduced mass the stretch of a bond to one of its atoms is too low, by up to about half where that atom is much the lighter. The layer is held still too, so the stretch of a heavy atom's bond to one of its light atoms can be several times too low. The layer's copies are spectators, and whatever the equation names is added to them. Every structure has that same count, which stay whole on the slab but are arranged anew, and its energy is taken against the layer alone, as its own search arranged it, which needn't be the lowest way. What is added can squeeze the spectators into the rest of a small cell, which can cost more than on a wide face at this coverage. Only a metal atom that is added, bare or in a complex, may bond to spectators, and not if one of its ligands is their like. Any other bond to one counts as another species, and so as another step. Whether such a layer would form, or last at a process's temperature, isn't tested here. Each reactant and product is at its lowest found, in a cell of its own with the whole layer.", "the_layer_alone_in_rev-vdW-DF2": {"copies_by_their_bonds": {"F to 3 Ru": 8, "F to 1 Ru": 4}}, "search": "The learned potential PET-MAD began 18 scans and 40 guesses with the bonds half made, tried tops in 112 further arrangements of the spectators, and refined the lowest. DFT tried 3 of its lowest paths, and a lower one may exist. Moves between sites, of the spectators too, are taken to be faster than the step.", "known_errors": ["Against 15 barriers of small molecules on Ru, Rh, Ir and NiAl, derived from measurements (three are those of functionals that match molecular beams, one of them RPBE), the mean absolute error was 0.41 eV (46% of the mean size) in rev-vdW-DF2, 0.50 (55%) in r²SCAN+rVV10, 0.35 (39%) in optB88-vdW and 0.16 (18%) in RPBE. On average rev-vdW-DF2 put the 7 from the gas 0.56 eV (77%) too low, the 5 splittings on the surface 0.29 eV (31%) too low and the 3 recombinations 0.28 eV (22%) too high. In rev-vdW-DF2, 29 differences between them of over 0.2 eV (0.87 on average) were 58% off, and 86% had the right sign. So rev-vdW-DF2 missed our pass mark (0.2 eV and 25%, with differences under 50% off and 85% right in sign). RPBE met it. Trends between faces are barely tested. No measured case had a halogen, a precursor or a large ligand, or was on Mo or a silicide.", "No measured case had B, Si, P, a bare cluster or a C–C scission, and the error in an energy of formation grows with each atom.", "That check is of clean faces. Among spectators only two values were checked, water's binding among O on Ru and CO's barrier to burning among O on Rh (with 0.44 of a layer, against the measured 0.5), and the mean absolute error was 0.18 eV (20% of the mean size) in rev-vdW-DF2, 0.33 (37%) in r²SCAN+rVV10, 0.18 (21%) in optB88-vdW and 0.27 (30%) in RPBE. These are too few for a pass.", "A lower arrangement may exist. A fragment that is no step's reactant has seldom had such a start.", "Of 161 random states and tops on covered faces, a search twice as long from another seed found one lower by over 0.1 eV for 29 (18%), by 1.12 eV at most, and only a higher one for 25. It found one for 1 of the 2 that had none.", "In 14 random cases with no spin in the narrower cells, VASP's r²SCAN+rVV10 gave the saddles' heights over their two ends within 0.008 eV of this program's on average (1.0% of their mean size), and 0.04 eV at worst."], "outcome": "The top is a saddle that was converged on DFT's forces, with a negative curvature along its mode. DFT relaxations from its two sides gave the structures before and after it. Those could stop at 0.05 eV/Å, so either may be a shelf and no true minimum.", "top_above_the_reactants_eV": {"covered": {"rev-vdW-DF2": 1.88, "r²SCAN+rVV10": 1.94, "optB88-vdW": 1.88, "RPBE": 1.95, "range": "0.07 eV, 4% of their mean size (0.06 eV without RPBE)"}, "clean": {"rev-vdW-DF2": 1.15, "r²SCAN+rVV10": 1.17, "optB88-vdW": 1.16, "RPBE": 1.16}}, "top_above_the_products_eV": {"covered": {"rev-vdW-DF2": 1.85, "r²SCAN+rVV10": 1.87, "optB88-vdW": 1.85, "RPBE": 1.87, "range": "0.02 eV, 1% of their mean size (0.02 eV without RPBE)"}, "clean": {"rev-vdW-DF2": 1.89, "r²SCAN+rVV10": 2.03, "optB88-vdW": 1.89, "RPBE": 1.84}}, "reaction_energy_eV": {"covered": {"rev-vdW-DF2": 0.02, "r²SCAN+rVV10": 0.06, "optB88-vdW": 0.03, "RPBE": 0.08, "range": "0.06 eV, of values near zero (0.04 eV without RPBE)", "signs": "too near zero to tell"}, "clean": {"rev-vdW-DF2": -0.74, "r²SCAN+rVV10": -0.87, "optB88-vdW": -0.73, "RPBE": -0.68}}, "rise_of_the_top_from_the_clean_face_eV": {"rev-vdW-DF2": 2.92, "r²SCAN+rVV10": 3.02, "optB88-vdW": 2.94, "RPBE": 3.36, "range": "0.44 eV, 14% of their mean size (0.10 eV without RPBE)", "signs": "agree"}, "rates": {"about": "By transition-state theory, at kT/h over the highest in free energy of the top and the two sides, with no tunnelling, diffusion or count of equivalent paths. Where two fragments meet, a constant is per site, and is to be multiplied by both coverages. The adsorbate's atoms vibrate harmonically on a rigid slab, with imaginary modes and those under 50 cm⁻¹ raised to that, which understates the entropy of what is loosely bound. They leave out the layer's own vibrations and the entropy of its arrangements.", "°C": [200, 300, 400], "forward": {"rev-vdW-DF2_zero_point_change_to_the_top_eV": -0.07, "rev-vdW-DF2_prefactor_over_the_top_at_300_°C_per_s": "9.0e+12", "log10_rate_constant_per_s": {"rev-vdW-DF2": [-6.4, -3.0, -0.6], "r²SCAN+rVV10": [-7.0, -3.5, -1.0], "optB88-vdW": [-6.4, -3.0, -0.6], "RPBE": [-7.1, -3.6, -1.1], "range": [0.7, 0.6, 0.5], "range_without_RPBE": [0.6, 0.5, 0.4]}}, "backward": {"rev-vdW-DF2_zero_point_change_to_the_top_eV": -0.05, "rev-vdW-DF2_prefactor_over_the_top_at_300_°C_per_s": "1.1e+13", "log10_rate_constant_per_s": {"rev-vdW-DF2": [-6.3, -2.8, -0.4], "r²SCAN+rVV10": [-6.5, -3.0, -0.6], "optB88-vdW": [-6.3, -2.9, -0.5], "RPBE": [-6.5, -3.0, -0.6], "range": [0.2, 0.2, 0.2], "range_without_RPBE": [0.2, 0.2, 0.2]}}}, "in_rev-vdW-DF2": {"apart": {"C2*": "C to 3 Ru (×2)", "C*": "C to 3 Ru"}, "along_the_path": {"before": {"eV_against_the_top_on_the_structures_mesh": -1.32, "parting_C1–C2_Å": 1.36, "bonded": "C to 3 Ru (×2)"}, "top": {"eV_against_the_top_on_the_structures_mesh": 0.0, "parting_C1–C2_Å": 1.99, "bonded": "C to 3 Ru (×2)"}, "after": {"eV_against_the_top_on_the_structures_mesh": -1.46, "parting_C1–C2_Å": 2.9, "bonded": "C to 3 Ru (×2)"}}, "at_the_top": {"bonds_to_the_slab_Å": {"C1–Ru(s)": [1.89, 1.95, 1.99], "C2–Ru(s)": [1.85, 1.89, 2.53]}, "bader_charge_e": -0.74, "bader_charges_e": {"C1": -0.41, "C2": -0.33}, "work_function_eV": {"the_layer_alone": 7.5, "with_it": 7.53}, "wavenumbers_cm-1": "412i 376 477 552 578 606", "to_the_nearest_spectators_Å": ["C2–F(l) 2.92", "C1–F(l) 3.05", "C1–F(l) 3.08"], "structure_Å": "C1 0.00 0.00 1.08; C2 1.32 1.49 1.22; Ru(s) -1.44 -0.78 0.04; Ru(s) 1.41 -0.77 0.08; Ru(s) -0.14 1.69 0.04; Ru(s) 2.77 1.62 0.08; F(l) 4.16 0.91 1.60; F(l) -2.38 -1.82 1.65; F(l) -1.62 2.57 1.59"}}, "run_times": ["a search for a fragment's layers with the learned potential PET-MAD (88 atoms): 1,569 s on 16 vCPUs (AMD EPYC).", "anneals by molecular dynamics, and relaxations with a learned potential, and not DFT (76 atoms): 120 s on one shared H100.", "relaxations with a learned potential, and not DFT (76 atoms): 2 s on one shared H100.", "rev-vdW-DF2 relaxation of a slab in our DFT code, 4 runs (76 atoms): 44 to 110 s each on 16 vCPUs (AMD EPYC).", "rev-vdW-DF2 single point on a slab in our DFT code, with a search for lower electronic states, 3 runs (76 to 78 atoms): 32 to 408 s each on 16 vCPUs (AMD EPYC, Intel Xeon).", "a search for a fragment's poses with the learned potential PET-MAD (66 atoms): 89 s on 16 vCPUs (AMD EPYC).", "a search for a step's saddles with the learned potential PET-MAD, 2 runs (66 to 78 atoms): 276 to 1,234 s each on 16 vCPUs (AMD EPYC).", "a search for a fragment's poses among spectators with the learned potential PET-MAD (78 atoms): 492 s on 16 vCPUs (Intel Xeon).", "rev-vdW-DF2 search for a saddle and its ends in our DFT code, with the learned potential PET-MAD choosing the steps (78 atoms): 1,521 s on 16 vCPUs (AMD EPYC).", "r²SCAN+rVV10 single point on a slab in our DFT code, with a search for lower electronic states, 2 runs (76 to 78 atoms): 122 to 196 s each on 16 vCPUs (AMD EPYC).", "optB88-vdW single point on a slab in our DFT code, with a search for lower electronic states, 2 runs (76 to 78 atoms): 39 to 87 s each on 16 vCPUs (AMD EPYC, Intel Xeon).", "RPBE single point on a slab in our DFT code, with a search for lower electronic states, 2 runs (76 to 78 atoms): 35 to 172 s each on 16 vCPUs (AMD EPYC, Intel Xeon).", "rev-vdW-DF2 force constants of an adsorbate by finite differences in our DFT code (78 atoms): 284 s on 16 vCPUs (Intel Xeon)."]}